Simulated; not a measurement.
{"formula": "Ta3Ge", "space_group": "Pm-3n", "property": "electric field gradients and quadrupole couplings", "method": {"name": "r²SCAN", "program": "dft", "known_error": "In our tests on 74 crystals, 83 quadrupole couplings of various elements lay typically 10% from the measured ones, and within 25% four times in five, though small ones can be far off."}, "notes": ["The gradients are for atoms at rest. Vzz is the tensor's principal value of largest size. A coupling is the size of eQVzz/h, for the isotope's tabulated quadrupole moment Q (Stone, IAEA, INDC(NDS)-0833, 2021).", "Spin–orbit coupling is left out, which can move the gradients at and beside Ta. In our tests it moved some heavy elements' by next to nothing, and Bi's in Bi₂Se₃ by over half."], "structure": {"cell": {"a": 5.147}, "sites": [["Ta", "6c", 0.25, 0, 0.5], ["Ge", "2a", 0, 0, 0]], "relaxed_in": "r²SCAN", "starting_structure": "a calculated one from the Alexandria database"}, "values": {"sites": {"Ta": {"Vzz_1e21_V_per_m2": 4.07, "asymmetry": 0.0, "Vzz_axis": "along ⟨100⟩ (towards a neighbouring Ta)", "isotope": "181Ta", "quadrupole_coupling_size_MHz": 312, "highest_NQR_line_MHz": 66.8}, "Ge": {"Vzz_1e21_V_per_m2": 0.0}}}, "ground_state": {"method": "r²SCAN", "program": "dft", "energy_above_hull_meV_per_atom": 134, "magnetic_order": "none"}, "notes_on_the_results": {"notes": ["Among the atoms of Ta, Vzz lies along 3 different directions.", "By Löwdin's projections, Ta's d orbitals hold 4.15 electrons, and dxy + dx²−y² − (dxz + dyz)/2 − dz² is −0.08, with z along the axis of Vzz. These counts move charge from anions to cations, so they compare only between sites with like neighbours, and to about 0.03 electron. A positive imbalance makes Vzz more positive, but uneven p orbitals, which aren't counted, often outweigh it.", "The remaining notes are on the crystal's structure and ground state.", "The crystal lies 134 meV per atom above another structure of this formula, one from the Materials Project in space group P4_2/n."]}, "run_times": {"this_property": ["r²SCAN single point with electric field gradients, 2 runs (8 atoms): 16 s (1,372 k-points) and 25 s (2,916 k-points) on 4 vCPUs (Intel Xeon).", "r²SCAN single point (8 atoms, 686 k-points): 19 s on 4 vCPUs (Intel Xeon).", "Together these used 4.0 vCPU-minutes."]}}